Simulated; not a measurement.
{"formula": "Cu3Mg(OH)6Cl2", "space_group": "P-3m1", "property": "relaxed structure and ground state", "method": {"name": "B3LYP", "program": "dft", "in_general": "The crystal is relaxed with density functional theory in a plane-wave PAW code, using B3LYP, a hybrid functional that was fitted to molecules, with a fifth of exact exchange, with spin. DFT starts from a learned potential's guess (PET-MAD or PET-OMat) where that lies near the starting structure, and from the starting structure too where the guess goes far. A few collinear magnetic orders are tried wherever a moment survives, and the relaxation keeps the starting symmetry unless such an order lowers it. All this is at 0 K, for perfectly ordered crystals, without zero-point energy, spin–orbit coupling, a Hubbard U or long-range dispersion forces. Here r²SCAN relaxes each crystal first and searches its magnetic orders. B3LYP then relaxes it again on a coarser k-mesh, and its energy is corrected to the usual mesh by the change that r²SCAN shows between the two. In HSE06, where we tested it, that leaves an error of about 2 meV per atom in an insulator, and up to 20 in a metal. Where both functionals give a crystal no moments and a gap of over 0.15 eV, and r²SCAN shows that the coarser mesh displaces its structure, that is corrected in the same way."}, "values": {"volume_Å3_per_atom": 11.43, "density_g_per_cm3": 3.13, "formation_energy_eV_per_atom": -1.2, "band_gap_eV": 3.61, "least_direct_gap_eV": 3.72, "magnetic_order": "ferromagnetic", "net_spin_moment_μB_per_formula_unit": 3.0, "largest_atomic_spin_moment_μB": 0.74}, "structure": {"cell": {"a": 6.339, "c": 5.912}, "sites": [["Cu", "3e", 0.5, 0, 0], ["Mg", "1a", 0, 0, 0], ["O", "6i", 0.1766, 0.8234, 0.1501], ["H", "6i", 0.1985, 0.8015, 0.3089], ["Cl", "2d", "1/3", "2/3", 0.6246]], "relaxed_in": "B3LYP", "starting_structure": "a measured one from the Crystallography Open Database", "before_relaxation": {"space_group": "P-3m1", "cell": {"a": 6.273, "c": 5.747}, "sites": [["Cu", "3e", 0.5, 0, 0], ["Mg", "1a", 0, 0, 0], ["O", "6i", 0.1759, 0.8241, 0.1558], ["H", "6i", 0.203, 0.797, 0.283], ["Cl", "2d", "1/3", "2/3", 0.6364]]}}, "measured": ["Measured at 293 K: a = 6.273 Å and c = 5.747 Å (Malcherek and Schlüter, Acta Crystallographica B, 2007; COD 2102738). The relaxed volume is 5.0% larger. In the measured cell, the relaxed fractional coordinates put every atom but H within 0.07 Å of its measured place, and every H within 0.16 Å. A measured place of H is often rough, above all where it was found with X-rays, which hardly see H and put it too near the atom that it is bonded to."], "notes_on_the_results": {"notes": ["Relaxed Cu₃Mg(OH)₆Cl₂: space group P-3m1, 18 atoms in the primitive cell, 11.43 Å³ per atom, 3.13 g/cm³", "Neighbours: Cu has 4 O at 1.99 Å and 2 Cl at 2.88 Å [CuO₄Cl₂ octahedron, uneven bonds, angles 83 to 97°]. Mg has 6 O at 2.13 Å. O has 1 H at 0.97 Å, 2 Cu at 1.99 Å and 1 Mg at 2.13 Å. H has 1 O at 0.97 Å, and faces 1 Cl at 2.38 Å (O–H···Cl 156°). Cl has 3 H at 2.38 Å on other atoms and 3 Cu at 2.88 Å. The shortest Cu–Cu distance is 3.17 Å and Cu–Mg 3.17 Å.", "The strongest bonds, judged by their lengths, form layers, and the shortest contact between those is H–Cl at 2.38 Å. Between atoms other than H it is O–Cl at 3.29 Å.", "DFT ends in this structure both from the starting structure and from a learned potential's guess. Those two relaxations were in r²SCAN, from whose result B3LYP went on.", "Formation energy: −1.200 eV per atom, from fcc Cu (space group Fm-3m), hcp Mg (space group P6_3/mmc), O₂ molecules, H₂ molecules and Cl₂ molecules.", "Magnetism: undecided, since B3LYP can't rank its best parallel and opposed orders. The results here are for the one that is ferromagnetic, with a net moment of 3.00 μB per formula unit (μ₀M = 0.170 T). The moments within atomic spheres, whose radii are about 0.4 of each atom's shortest bond and so grow with it, are Cu 0.74, O 0.06 μB. r²SCAN searched the magnetic orders from eight collinear starts, and its best with opposed spins was then relaxed in B3LYP too. In B3LYP that lies within 0.1 meV per Cu of parallel spins, which is too little to rank them. In r²SCAN itself, the best order with opposed spins lies 0.1 meV per Cu above parallel spins.", "r²SCAN had relaxed the crystal to 10.78 Å³ per atom.", "Band gap (B3LYP): 3.61 eV, from the top of the valence bands at Γ in the majority spin to the bottom of the conduction bands at M in the other. The least direct gap within one spin is 3.72 eV, at M. On this structure r²SCAN's gap is 1.29 eV, and its least direct gap within one spin is 1.47 eV."]}, "run_times": {"this_calculation": ["r²SCAN single point, 8 runs: from 6 s (18 atoms, 36 k-points, spin-polarised) to 32 s (36 atoms, 24 k-points, spin-polarised, light settings) on 4 vCPUs (AMD EPYC), summing to 2.2 min.", "r²SCAN single point, 6 runs (spin-polarised): from 6 s (18 atoms, 180 k-points) to 29 s (36 atoms, 144 k-points) on 16 vCPUs, summing to 64 s.", "r²SCAN relaxation, 5 runs (spin-polarised): from 7 s (18 atoms, 180 k-points, 2 steps) to 32 s (36 atoms, 144 k-points, 2 steps) on 16 vCPUs, summing to 83 s.", "B3LYP single point, 3 runs (spin-polarised): from 18 s (18 atoms, 36 k-points) to 39 s (18 atoms, 48 k-points) on 16 vCPUs, summing to 81 s.", "PBEsol+U single point, 4 runs (spin-polarised): from 5 s (18 atoms, 18 k-points) to 10 s (36 atoms, 9 k-points) on 4 vCPUs (AMD EPYC), summing to 30 s.", "PBEsol+U search for the lowest filling of the orbitals, 2 runs (spin-polarised, light settings): 5 s (18 atoms, 18 k-points) and 7 s (36 atoms, 9 k-points) on 4 vCPUs (AMD EPYC).", "B3LYP single point, 2 runs (spin-polarised): 40 s (18 atoms, 36 k-points) and 3.7 min (36 atoms, 18 k-points) on 16 vCPUs.", "B3LYP relaxation, 2 runs (spin-polarised, 7 steps): 64 s (18 atoms, 36 k-points) and 4.4 min (36 atoms, 18 k-points) on 16 vCPUs.", "r²SCAN single point with band energies, 2 runs (18 atoms, 180 k-points, spin-polarised): 6 s (bands at 9 k-points) and 13 s (bands at 58 k-points) on 16 vCPUs.", "Together these used 3.9 vCPU-hours."]}}